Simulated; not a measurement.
{"formula": "Fe2Ni7", "space_group": "P-62m", "property": "magnetocrystalline anisotropy and orbital moments", "method": {"name": "r²SCAN with spin–orbit coupling, in the projected form, by second variation, summed by tetrahedra, without the spins' canting", "program": "dft", "known_error": "On 20 ferromagnetic metals in our tests, given their measured structures and orders, it had the measured easy direction for 16 and the anisotropy constant within a factor of two for 10, but another order can reverse its sign. r²SCAN has no unique form for spins that can tilt. On 60 random magnets with small cells, in the DFT code but with smearing, older PAW data and coarser k-meshes, the spin–orbit part in its multicollinear form, which we trust less, differed from the projected form's by a median of 21%, and had the other sign for 6."}, "notes": ["The anisotropy field is 2K/M, the magnetic hardness is √(K/μ₀M²), and the bound on the energy product is for a coercivity as large as that field.", "The anisotropy is for 0 K, and includes the dipolar energy. We haven't tested the orbital moments against measurements.", "An element's sites are numbered as they come in the structure.", "The remaining notes are on the crystal's structure and ground state.", "r²SCAN puts the magnetic metals Cr, Fe and Co too low in energy beside many of their compounds, so one that has been made can seem unstable, most of all where that element is among its competing phases.", "r²SCAN can give a metal moments that are too large, or that the real one lacks, and can choose the wrong order."], "caution": "The crystal's structure or ground state is in some doubt; see the notes after the results.", "structure": {"cell": {"a": 6.796, "c": 2.443}, "sites": [["Fe", "2c", "1/3", "2/3", 0], ["Ni", "1b", 0, 0, 0.5], ["Ni", "3f", 0.3059, 0, 0], ["Ni", "3g", 0.6418, 0, 0.5]], "relaxed_in": "r²SCAN", "starting_structure": "a calculated one from the Alexandria database"}, "values": {"anisotropy_constant_MJ_per_m3": 0.59, "anisotropy_energy_meV_per_magnetic_atom": 0.04, "easy_axis": "c", "direction_is_clear_of_the_k_point_error": true, "anisotropy_field_T": 1.2, "magnetic_hardness_parameter": 0.69, "bound_on_the_energy_product_kJ_per_m3": 311, "spin_magnetisation_T": 1.25, "orbital_moments_μB": {"spins along c": {"Fe": 0.047, "Ni1": 0.04, "Ni2": 0.052, "Ni3": 0.04}, "spins along a": {"Fe": 0.053, "Ni1": 0.047, "Ni2": 0.047, "Ni3": 0.041}}}, "ground_state": {"method": "r²SCAN", "program": "dft", "energy_above_hull_meV_per_atom": 110, "magnetic_order": "ferromagnetic"}, "notes_on_the_results": {"notes": ["Spin–orbit coupling is added to the collinear state by second variation. In r²SCAN the spin moments within atomic spheres are Fe 2.98, Ni1 0.79, Ni2 0.76, Ni3 0.70 μB. The magnetic atoms are taken to be those of Fe, Ni1, Ni2 and Ni3.", "The easy axis is c. Spins at right angles to it, along a, cost 0.040 meV per magnetic atom more, so K = 0.59 MJ/m³, to within about 0.05 from the k-points and how they are summed.", "In meV per magnetic atom, the energy along a less that along c is made of +0.0268 from spin–orbit coupling in second variation with smearing, +0.0033 from removing the smearing and +0.0100 from the dipolar fields between the atoms (without a sample's shape). Half the change in each element's spin–orbit energy is Fe +0.0004, Ni +0.0256. That splits what two elements cause together equally between them, and would add up to the first part if second order were exact.", "Orbital moments are means over a site's atoms, projected on orthogonalised (Löwdin) atomic orbitals, in second variation, and positive where parallel to the atom's spin.", "The dipolar part is summed over the spin density of the run without spin–orbit coupling. It leaves out each atom's field on itself, taking an atom to be all the points that lie nearest to it.", "In its projected form, r²SCAN sees the spin density only along the direction that is being tested, so a tilt of the spins away from that direction has no exchange field. Symmetry lets the spins cant when they lie along some of these directions. The projected form leaves out the energy of that canting, which can exceed the whole anisotropy, and reverse its sign.", "The finest k-mesh has 4,320 points. The directions' energies are summed on it by tetrahedra, which have no smearing but converge more slowly with the k-mesh. The density, the spin and orbital moments and the elements' shares have a Gaussian smearing of 0.1 eV. The PAW data and the cutoff, of 561 eV, are the defaults of the DFT code.", "The remaining notes are on the crystal's structure and ground state.", "Another structure of this formula, one from Alexandria in space group P-31m, lies 31 meV per atom below the crystal."]}, "run_times": {"this_property": ["r²SCAN single point (9 atoms, 540 k-points, spin-polarised): 80 s on 4 vCPUs (Intel Xeon).", "NumPy and SciPy, dipolar sum over the spin density: 9 s on 4 vCPUs (Intel Xeon).", "r²SCAN single point with force-theorem magnetic anisotropy, continued from the converged state (9 atoms, 540 k-points, 4,320-point k-mesh for the non-self-consistent bands, spin-polarised): 12 min on 4 vCPUs (Intel Xeon).", "Together these used 54 vCPU-minutes."]}}